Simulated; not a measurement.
{"formula": "Sc7AsS5", "space_group": "Cmcm", "property": "orbital make-up of the electronic states", "method": {"name": "r²SCAN, with Löwdin's projections of the states", "program": "our DFT code", "known_error": "In our tests on 61 crystals, our DFT code and VASP agreed within 0.05 eV on a centre and 1 point on a share nine times in ten, but another choice of orbitals often changes a share by 10 to 60% of itself, and typically moves a centre by 0.1 eV, or by 0.3 for an early metal's d and 0.7 for a metal's p."}, "notes": ["Our DFT code projects the states on free atoms' orbitals, made orthogonal by Löwdin's method, and our own script averages over energy, so counts and shares are approximate.", "A shell's centre is the mean energy of the middle 80% of its filled states, over all its element's atoms, and its marks are the means around their 10% and 90% points. Its count includes its share of the bonds, so a formally empty shell has one too.", "Energies are from the Fermi level, and states are counted down to −17 eV. A shell may have gaps between its marks, so its centre is a mean and needn't be a level. Weight in a distant band can pull a mark far out, and the centre too.", "Densities of states are of both spins, and are converged to about 5%, except beside narrow peaks and in dips. Those at the Fermi level are averaged over about 0.1 eV, so beside a steep edge they take in its tail.", "The rest of the states lies in shells that aren't named, such as most elements' outer s, or in no orbital, as between the atoms. Most metals' empty p shells aren't projected on, so their neighbours' counts and shares take in part of that weight.", "The d shell of Sc is wide enough to take in part of the neighbours' states, so its weight in the filled states and at the Fermi level can be too high."], "caution": "The crystal's structure or ground state is in some doubt; see the notes after the results.", "values": {"filled_shells": {"Sc 3d": {"electrons_per_atom": 2.0, "centre_eV": -2.93, "lower_mark_eV": null, "upper_mark_eV": -0.2}, "As 4s": {"electrons_per_atom": 1.6, "centre_eV": -11.61, "lower_mark_eV": -11.9, "upper_mark_eV": -10.7}, "As 4p": {"electrons_per_atom": 4.1, "centre_eV": -3.58, "lower_mark_eV": -4.9, "upper_mark_eV": -2.6}, "S 3p": {"electrons_per_atom": 4.7, "centre_eV": -5.54, "lower_mark_eV": -6.8, "upper_mark_eV": -4.3}}, "states_at_the_fermi_level_per_eV_per_atom": 0.5, "mean_states_per_eV_per_atom_in_ranges_from_the_fermi_level": {"−1.5 to 0 eV": 0.4, "−0.3 to 0 eV": 0.57, "0 to 0.3 eV": 0.54, "0 to 1.5 eV": 0.76}, "shares_at_the_fermi_level_percent": {"Sc 3d": 86, "S 3p": 4, "As 4p": 1, "the rest": 9}, "states_at_the_fermi_level_per_eV_per_atom_of_its_element": {"Sc 3d": 0.81, "As 4s": 0.006, "As 4p": 0.044, "S 3p": 0.052}}, "structure": {"cell": {"a": 3.677, "b": 12.081, "c": 21.569}, "sites": [["Sc", "4c", 0, 0.4693, 0.25], ["Sc", "8f", 0, 0.0937, 0.6166], ["Sc", "8f", 0, 0.1853, 0.1782], ["Sc", "8f", 0, 0.3609, 0.5377], ["As", "4c", 0, 0.8072, 0.25], ["S", "4a", 0, 0, 0], ["S", "8f", 0, 0.2764, 0.0725], ["S", "8f", 0, 0.4511, 0.6436]], "relaxed_in": "r²SCAN", "starting_structure": "a calculated one from the Alexandria database"}, "ground_state": {"method": "r²SCAN", "program": "our DFT code", "energy_above_hull_meV_per_atom": 9, "magnetic_order": "ferromagnetic", "kind_of_order_is_decided_in_this_method": false}, "notes_on_the_results": {"notes": ["Part of Sc 3d lies far down, among the s bands, which pull its lower mark down to −8.9 eV, so that isn't given as a value.", "Within 1.5 eV of the Fermi level the density of states, per eV and atom and averaged over about 0.1 eV, is highest (1.26) at the upper end of that range. Within 1.5 eV of the Fermi level it is lowest (0.15) at the lower end of that range.", "The remaining notes are on the crystal's structure and ground state.", "The magnetic order is undecided, since a rougher run with opposed spins, which are slight within the atomic spheres, ended near or below parallel spins and wasn't followed up. DFT often gives a metal weak moments that the real one lacks, so this one's may not be real."]}, "run_times": {"this_property": ["Our DFT code, r²SCAN single point with density of states (26 atoms, 300 k-points, 1,083-point k-mesh for the density of states, spin-polarised): 7.0 min on 16 vCPUs (AMD EPYC)."]}}